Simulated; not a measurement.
{"step": "CH3N(CH)CH2CH2N(CH3)CH3* → CH3N(CH)CH2CH2N(CH2)CH3* + H*", "face": "CoAl(110)", "about": "Part of a network of reactions for the thermal atomic layer deposition of CoAl on itself. The slab was cut from the crystal at rev-vdW-DF2's lattice (a = 2.839 Å), and is 6.2 Å thick, with its lowest 50% of atoms held and Al and Co outermost. It's the face that NiAl and RhAl have lowest in rev-vdW-DF2, and its surface energy is 5% above that of CoAl's own lowest, (210), at the middle of the film's range of chemical potentials. In rev-vdW-DF2's tests of this slab with Cl, CO and an adatom, a finer k-mesh than the energies' moved an energy of adsorption by up to 0.02 eV (0.8%), a wider cell (where the site was the same) by 0.006 eV (0.3%), and more held layers by 0.04 eV (1.9%), where the percentages are of those energies' mean size. The clean slab has no moment in rev-vdW-DF2, but r²SCAN+rVV10 has a magnetic state that is 41 meV an atom lower, which isn't used.", "method": "Plane-wave PAW DFT in our DFT code. rev-vdW-DF2 made the structures and vibrations, from starts that learned potentials proposed, and r²SCAN+rVV10, optB88-vdW and RPBE are single points on those structures. optB88-vdW is close kin to rev-vdW-DF2, so their agreement shows little, and RPBE has no dispersion, so it binds large fragments too weakly. A star marks what is adsorbed. Each fragment is alone in its cell on a clean face, where a film that grows is crowded and rough. Energies are electronic, with no zero-point energy unless they say so. The slab is Al32Co32, with its lowest 32 atoms held, in a cell of 0.91 nm² by 25 Å, with a dipole correction. Its k-mesh is 2×2 shifted for structures and 3×3 shifted for energies, which are extrapolated from a Gaussian smearing of 0.2 eV. Each energy had a search for lower electronic states. rev-vdW-DF2's also tested for a magnet, and the other methods have spin only where it found one. Wavenumbers are with the slab held still, so by the reduced mass the stretch of a bond to one of its atoms is too low, by up to about half where that atom is much the lighter. Reactants and products are each at their lowest found, and apart, from runs that aren't among those timed here. Atoms count as bonded within 1.22 times the sum of their covalent radii plus 0.1 Å, and hollows of different stacking aren't told apart.", "search": "The learned potential PET-MAD began 18 scans and 40 guesses with the bonds half made, and refined the lowest, which it also tried at 24 other places. Another learned potential climbed from 32 copies of the lowest tops. DFT tried 3 of the lowest paths, and a lower one may exist. Moves between sites and conformers are taken to be faster than the step. One calculator jumped between all these structures, which is the likely cause of any warning on its trajectory's energy.", "known_errors": ["Against 15 barriers of small molecules on Ru, Rh, Ir and NiAl, derived from measurements (three are those of functionals that match molecular beams, one of them RPBE), the mean absolute error was 0.41 eV (46% of the mean size) in rev-vdW-DF2, 0.50 (55%) in r²SCAN+rVV10, 0.35 (39%) in optB88-vdW and 0.16 (18%) in RPBE. On average rev-vdW-DF2 put the 7 from the gas 0.56 eV (77%) too low, the 5 splittings on the surface 0.29 eV (31%) too low and the 3 recombinations 0.28 eV (22%) too high. In rev-vdW-DF2, 29 differences between them of over 0.2 eV (0.87 on average) were 58% off, and 86% had the right sign. So rev-vdW-DF2 missed our pass mark (0.2 eV and 25%, with differences under 50% off and 85% right in sign). RPBE met it. Trends between faces are barely tested. No measured case had a halogen, a precursor or a large ligand, or was on Mo or a silicide.", "A random 162 steps were searched again on PET-MAD alone, about three times as hard and from another seed. In rev-vdW-DF2 its top was over 0.1 eV lower (about 14% of a typical barrier) in 24, and that much higher in 11. Only 10 of the lower ones were converged saddles that lead to the products, and those were at most 0.5 eV lower.", "As a test of the program alone, VASP made r²SCAN+rVV10 single points on the same structures for 1099 steps of smaller fragments without spin. Its barriers differed from our DFT code's by a mean 0.004 eV (0.6% of their mean size), and by at most 0.03."], "outcome": "The top is a saddle that was converged on DFT's forces, with a negative curvature along its mode. DFT relaxations from its two sides gave the structures before and after it. Those could stop at 0.05 eV/Å, so either may be a shelf and no true minimum.", "top_above_the_reactants_eV": {"rev-vdW-DF2": 0.91, "r²SCAN+rVV10": 0.71, "optB88-vdW": 1.06, "RPBE": 1.34, "range": "0.63 eV, 63% of their mean size (0.35 eV without RPBE)"}, "reaction_energy_eV": {"rev-vdW-DF2": -0.24, "r²SCAN+rVV10": -0.45, "optB88-vdW": -0.08, "RPBE": 0.36, "range": "0.81 eV, 287% of their mean size (0.37 eV without RPBE)", "signs": "differ, but only by RPBE's"}, "rates": {"about": "By transition-state theory, at kT/h over the highest in free energy of the top and the two sides, with no tunnelling, diffusion or count of equivalent paths. Where two fragments meet, a constant is per site, and is to be multiplied by both coverages. The adsorbate's atoms vibrate harmonically on a rigid slab, with imaginary modes and those under 50 cm⁻¹ raised to that, which understates the entropy of what is loosely bound.", "°C": [200, 300, 400], "forward": {"rev-vdW-DF2_zero_point_change_to_the_top_eV": -0.14, "rev-vdW-DF2_prefactor_over_the_top_at_300_°C_per_s": "4.7e+11", "log10_rate_constant_per_s": {"rev-vdW-DF2": [3.5, 5.0, 6.0], "r²SCAN+rVV10": [5.6, 6.7, 7.5], "optB88-vdW": [1.9, 3.6, 4.8], "RPBE": [-1.1, 1.1, 2.7], "range": [6.7, 5.6, 4.8], "range_without_RPBE": [3.7, 3.1, 2.7]}}, "backward": {"rev-vdW-DF2_zero_point_change_to_the_top_eV": -0.02, "rev-vdW-DF2_prefactor_over_the_top_at_300_°C_per_s": "7.0e+13", "log10_rate_constant_per_s": {"rev-vdW-DF2": [1.8, 4.0, 5.5], "r²SCAN+rVV10": [1.6, 3.8, 5.4], "optB88-vdW": [1.8, 4.0, 5.5], "RPBE": [3.6, 5.5, 6.8], "range": [2.0, 1.7, 1.4], "range_without_RPBE": [0.2, 0.2, 0.1]}}}, "in_rev-vdW-DF2": {"apart": {"CH3N(CH)CH2CH2N(CH3)CH3*": "C to 1 Al and 2 Co; H to 1 Co", "CH3N(CH)CH2CH2N(CH2)CH3*": "C to 1 Al and 2 Co (×2); N to 1 Co; N to 1 Al; H to 1 Co", "H*": "H to 2 Co"}, "along_the_path": {"before": {"eV_against_the_top_on_the_structures_mesh": -0.69, "parting_C15–H17_Å": 1.1, "bonded": "C to 1 Al and 2 Co; H to 1 Co"}, "top": {"eV_against_the_top_on_the_structures_mesh": 0.0, "parting_C15–H17_Å": 1.5, "bonded": "C to 1 Al and 2 Co; H to 1 Co (×2); N to 1 Co; C to 1 Co"}, "after": {"eV_against_the_top_on_the_structures_mesh": -0.88, "parting_C15–H17_Å": 2.54, "bonded": "C to 1 Al and 2 Co; H to 1 Co; N to 1 Co; C to 1 Co; H to 2 Co"}}, "at_the_top": {"bonds_to_the_slab_Å": {"C1–Co(s)": [1.87, 1.95], "C1–Al(s)": [2.27], "H2–Co(s)": [1.58], "N14–Co(s)": [2.18], "C15–Co(s)": [2.15], "H17–Co(s)": [1.5]}, "own_bonds_Å": {"C1–H2": 1.29, "C1–N3": 1.37, "N3–C4": 1.46, "N3–C8": 1.46, "C8–C11": 1.54, "C11–N14": 1.51, "N14–C15": 1.5, "N14–C19": 1.49}, "bader_charge_e": -0.78, "bader_charges_e": {"C1": -0.15, "N3": -1.08, "C4": 0.32, "C8": 0.33, "C11": 0.28, "N14": -0.89, "C15": 0.11, "C19": 0.28}, "work_function_eV": {"clean": 5.0, "with_it": 3.03}, "d_band_centre_of_the_bonded_atoms_when_clean_eV": -0.72, "largest_move_of_a_slab_atom_Å": 0.26, "wavenumbers_cm-1": "857i 68 91 112 127 134 187 225 229 256 285 315 335 365 377 394 437 467 534 554 603 669 756 786 800 861 948 972 976 1037 1058 1077 1109 1121 1139 1173 1195 1218 1244 1302 1335 1350 1366 1396 1398 1407 1416 1418 1422 1436 1442 1454 1848 1987 2836 2865 2877 2899 2906 2942 2963 2965 2979 2987 3021 3022", "structure_Å": "C1 0.00 0.00 1.26; H2 -1.16 -0.54 1.44; N3 0.58 -0.28 2.46; C4 0.12 -1.40 3.29; H5 0.57 -2.35 2.97; H6 0.37 -1.21 4.34; H7 -0.97 -1.50 3.19; C8 1.75 0.45 2.95; H9 1.91 1.29 2.26; H10 1.49 0.88 3.93; C11 3.01 -0.42 3.15; H12 2.72 -1.48 3.25; H13 3.46 -0.11 4.11; N14 4.13 -0.40 2.14; C15 4.73 0.97 2.04; H16 3.94 1.73 2.08; H17 6.04 0.97 1.31; H18 5.36 1.16 2.93; C19 5.14 -1.30 2.76; H20 6.09 -1.27 2.21; H21 5.34 -0.98 3.80; H22 4.78 -2.34 2.75; Al(s) 1.42 -1.08 -0.14; Co(s) 0.40 1.21 -0.11; Co(s) -1.08 -0.89 -0.09; Co(s) 3.81 -0.89 0.04; Co(s) 5.37 1.27 0.00"}}, "run_times": ["a search for a fragment's poses with the learned potential PET-MAD (86 atoms): 526 s on 16 vCPUs (Intel Xeon).", "a search for a step's saddles with the learned potential PET-MAD (86 atoms): 1,603 s on 16 vCPUs (Intel Xeon).", "rev-vdW-DF2 search for a saddle and its ends in our DFT code, with the learned potential PET-MAD choosing the steps, 2 runs (86 atoms): 550 to 813 s each on 16 vCPUs (AMD EPYC, Intel Xeon).", "rev-vdW-DF2 relaxation of a slab in our DFT code (64 atoms): 17 s on 16 vCPUs (AMD EPYC).", "rev-vdW-DF2 single point on a slab in our DFT code, with a search for lower electronic states, 3 runs (64 to 86 atoms): 11 to 732 s each on 16 vCPUs (AMD EPYC, Intel Xeon).", "r²SCAN+rVV10 single point on a slab in our DFT code, with a search for lower electronic states, 2 runs (64 to 86 atoms): 66 to 216 s each on 16 vCPUs (AMD EPYC, Intel Xeon).", "optB88-vdW single point on a slab in our DFT code, with a search for lower electronic states, 2 runs (64 to 86 atoms): 23 to 40 s each on 16 vCPUs (AMD EPYC).", "RPBE single point on a slab in our DFT code, with a search for lower electronic states, 2 runs (64 to 86 atoms): 18 to 55 s each on 16 vCPUs (AMD EPYC, Intel Xeon).", "searches for saddles and their ends with a learned potential, and not DFT (86 atoms): 27 s on one shared H100.", "rev-vdW-DF2 force constants of an adsorbate by finite differences in our DFT code, 4 runs (86 atoms): 285 to 574 s each on 16 vCPUs (AMD EPYC, Intel Xeon)."]}